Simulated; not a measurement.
{"formula": "Ba4Au3Ge", "space_group": "Pmm2", "property": "Mössbauer parameters", "of": {"nucleus": "197Au"}, "method": {"name": "r²SCAN", "program": "dft", "known_error": "Those of linear gold(I) were 11 to 38% too small, and those of square-planar gold(III) up to 1.9 mm/s off, most of all where the measured one is near zero."}, "notes": ["Spin–orbit coupling is left out, which can move the gradients at and beside Au. In our tests it moved some heavy elements' by next to nothing, and Bi's in Bi₂Se₃ by over half.", "Where the asymmetry is near 1, the signs and Vzz's axis say little.", "The line was fitted to shifts from −1.47 to +2.45 mm/s, so one outside that range may be further off."], "structure": {"cell": {"a": 4.739, "b": 4.798, "c": 11.846}, "sites": [["Ba", "1a", 0, 0, 0], ["Ba", "1b", 0, 0.5, 0.2728], ["Ba", "1c", 0.5, 0, 0.4977], ["Ba", "1d", 0.5, 0.5, 0.7802], ["Au", "1a", 0, 0, 0.7106], ["Au", "1b", 0, 0.5, 0.5633], ["Au", "1c", 0.5, 0, 0.1988], ["Ge", "1d", 0.5, 0.5, 0.0739]], "relaxed_in": "r²SCAN", "starting_structure": "a calculated one from the Alexandria database"}, "values": {"sites": {"Au1": {"isomer_shift_mm_per_s": null, "quadrupole_splitting_mm_per_s": -1.22, "Vzz_1e21_V_per_m2": -10.6, "asymmetry": 0.72, "Vzz_axis": "along b"}, "Au2": {"isomer_shift_mm_per_s": null, "quadrupole_splitting_mm_per_s": 1.36, "Vzz_1e21_V_per_m2": 11.1, "asymmetry": 0.99}, "Au3": {"isomer_shift_mm_per_s": null, "quadrupole_splitting_mm_per_s": 3.84, "Vzz_1e21_V_per_m2": 32.0, "asymmetry": 0.92, "Vzz_axis": "along a"}}}, "ground_state": {"method": "r²SCAN", "program": "dft", "energy_above_hull_meV_per_atom": 49, "magnetic_order": "none"}, "notes_on_the_results": {"notes": ["The parameters are for atoms at rest. Velocities are for the γ ray of 77.3 keV. The splitting has the sign of eQVzz, for the ground level's tabulated quadrupole moment Q of +547 mb (Stone, IAEA, INDC(NDS)-0833, 2021). A site's number counts its element's sites in the structure's order.", "At Au1 the isomer shift comes out as +6.68 mm/s.", "At Au2 the isomer shift comes out as +6.73 mm/s.", "At Au2 the asymmetry is so near 1 that the quadrupole splitting and Vzz have no sign.", "At Au3 the isomer shift comes out as +5.51 mm/s.", "By Löwdin's projections in the DFT code, Au1's d orbitals hold 9.72 electrons, and dxy + dx²−y² − (dxz + dyz)/2 − dz² is 0.00, with z along the axis of Vzz; Au2's d orbitals hold 9.73 electrons, and dxy + dx²−y² − (dxz + dyz)/2 − dz² is 0.00, with z along the axis of Vzz; Au3's d orbitals hold 9.65 electrons, and dxy + dx²−y² − (dxz + dyz)/2 − dz² is −0.02, with z along the axis of Vzz. These counts move charge from anions to cations, so they compare only between sites with like neighbours, and to about 0.03 electron. A positive imbalance makes Vzz more positive, but uneven p orbitals, which aren't counted, often outweigh it.", "The isomer shift is against a source in Pt, from the density at the nucleus by a straight line that is fitted to the measured shifts of 12 sites. It misses those by nearly a fifth of their range, so the shift isn't given as a value."]}, "run_times": {"this_property": ["r²SCAN single point with electric field gradients (8 atoms, 1,440 k-points): 3.2 min on 4 vCPUs (Intel Xeon).", "r²SCAN single point with electric field gradients on a coarser k-mesh as a check (8 atoms, 720 k-points): 2.3 min on 4 vCPUs (Intel Xeon).", "r²SCAN single point (8 atoms, 336 k-points): 34 s on 4 vCPUs (AMD EPYC).", "Together these used 24 vCPU-minutes."]}}